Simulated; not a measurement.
{"formula": "LuBi3O6", "space_group": "R-3", "property": "doping limits", "method": {"name": "r²SCAN supercells of the charged native defects, at one k-point, corrected for their size, and set against HSE06's band edges", "program": "VASP 6.6.1, with our DFT code for the band edges and the permittivity, and pydefect 0.10.1 for the correction", "known_error": "Where two crystals' limits differed by 0.75 eV or more, the one with the lower value had reached the higher measured carrier density in 26 of 26 p-type pairs, mostly against three oxides, and 36 of 47 n-type ones, and in wide gaps the limits can be too hopeful by 0.7 eV or more."}, "notes": ["The limits are from vacancies of Lu, Bi and O; interstitial Lu, Bi and O; the antisites O on Lu, O on Bi, Lu on O, Bi on O and Bi on Lu. Net charges are in brackets, with any spin. With its electrons paired, each is taken at its usual charges, or, if it has none, at growing charges of both signs, up to one that is too great for it, and beyond 4 only as far as its ions' full charges lead. Unpaired electrons are tried where one of those states has a level for them. A listed state needn't be the defect's stable one anywhere in the gap, and at a high charge may include carriers that the host traps beside it. The supercell has 60 atoms, and its images lie 10.3 Å apart. There, at one mean-value k-point, away from Γ, VASP relaxed 97 defect structures with PBEsol, and then, with r²SCAN, each defect's best at each charge that it held. A relaxation stops, often at its first step in the second functional, once it is predicted to gain under 4 meV more in the first or 8 meV in the second, and that gain is counted. One that runs out of steps may have up to 50 meV left. The size correction (after Kumagai and Oba) uses a static permittivity of 19 to 41 by axis.", "A limit is the Fermi level at which the first of these native defects costs nothing, and says nothing of whether a dopant dissolves or is shallow.", "The remaining notes are on the crystal's structure and ground state.", "With spin–orbit coupling a gap in r²SCAN is usually too narrow, so it needn't be nearer the real one than the gap without."], "structure": {"cell": {"a": 10.336, "c": 10.951}, "sites": [["Lu", "3a", 0, 0, 0], ["Lu", "3b", 0, 0, 0.5], ["Bi", "18f", 0.0494, 0.257, 0.2058], ["O", "18f", 0.021, 0.1737, 0.869], ["O", "18f", 0.0526, 0.202, 0.3921]], "relaxed_in": "r²SCAN", "starting_structure": "a calculated one from the Materials Project"}, "values": {"host_band_gap_eV": 3.45, "p_type_limit_above_valence_band_eV": null, "n_type_limit_below_conduction_band_eV": null, "growth_for_these_limits": "the best for each doping"}, "ground_state": {"method": "r²SCAN", "program": "our DFT code", "energy_above_hull_meV_per_atom": 67, "magnetic_order": "none"}, "notes_on_the_results": {"notes": ["Aligned by the mean electrostatic potential, HSE06's valence-band top lies 0.50 eV below r²SCAN's, and its conduction-band bottom 0.21 eV above r²SCAN's, whose gap is 2.75 eV with the supercell's settings. These values leave out spin–orbit coupling, which narrows the ground state's gap by 0.25 eV. HSE06 can make a gap this wide too narrow, and both limits too hopeful. In our tests the limits were up to 0.7 eV too hopeful in main-group oxides and nitrides, and the gaps fell shortest in salts, while those of titanates and a tantalate were about right. The chemical potentials are bounded by the crystal's competing phases, calculated in our DFT code with r²SCAN at 0 K, and by O₂ at 1000 K and 1 bar, with free energies from CODATA and the NIST-JANAF tables. Any lower form of its own formula is ignored. These energies put the crystal 67 meV per atom above its competing phases of other formulas, so it is taken as level with them, which narrows the chemical potentials' range or fixes them. No growth is in equilibrium with so unstable a crystal. Its own atoms' chemical potentials are on average 0.07 eV higher than those that are used, and one element's may be many times that, which could shift a limit either way.", "p-type limit: not settled, since the whole cell rearranged around one form of Bi on O (5+), which might pin first. The structures that did settle put it at 1.12 eV or more, counted from the valence-band top into the gap. With the Fermi level at that value, Bi on Lu (2+) costs nothing. This is with chemical potentials, counted from the elements at 0 K, of −8.00 eV for Lu, −1.56 eV for Bi and −1.10 eV for O, in equilibrium with O₂ gas at 1000 K and 1 bar, solid Bi₂O₃ from the Materials Project and solid Lu₂O₃ from the Materials Project.", "In that growth, with the Fermi level at the valence-band top, the formation energies, in the order in which the donors would pin it, are −2.24 eV for Bi on Lu (2+), −1.72 eV for the O vacancy (2+), −0.80 eV for Bi on Lu (+, spin 1/2), −2.58 eV for Bi on O (5+), −1.40 eV for interstitial Bi (3+), −1.39 eV for interstitial Lu (3+), −2.19 eV for interstitial Bi (5+), −1.33 eV for Bi on O (4+, spin 1/2), −1.18 eV for interstitial Bi (4+, spin 1/2), −0.11 eV for Bi on O (3+), 0.04 eV for Lu on O (4+, spin 1/2), 0.97 eV for interstitial Bi (2+, spin 1/2), 1.75 eV for Lu on O (3+), 0.76 eV for the O vacancy (+, spin 1/2), 3.03 eV for O on Bi (3+), 2.44 eV for O on Bi (2+, spin 1/2), 2.67 eV for Bi on O (2+, spin 1/2), 3.97 eV for Lu on O (2+, spin 1/2), 3.45 eV for O on Bi (+), 4.15 eV for Bi on O (+), 4.33 eV for O on Lu (+) and 5.95 eV for Lu on O (+). Where a defect costs more at a greater charge, by these energies it never takes that charge with the Fermi level in the gap. For a lower form of O on Lu (+), O on Lu (3+), O on Lu (2+) and Lu on O (5+) there is only a rough estimate from PBEsol, by which each would pin the Fermi level later. Bi on Lu (2+) has 6 O at 2.14 Å, where Lu had 6 O at 2.22 Å.", "n-type limit: not settled, since the whole cell rearranged around O on Bi (5−), which might pin first. The structures that did settle put it at 1.45 eV or more, counted from the conduction-band bottom into the gap. With the Fermi level at that value, the Lu vacancy (3−) costs nothing. This is with chemical potentials, counted from the elements at 0 K, of −6.44 eV for Lu, 0.00 eV for Bi and −2.14 eV for O, in equilibrium with elemental Bi, solid Bi₂O₃ from the Materials Project and solid Lu₂O₃ from the Materials Project.", "In that growth, with the Fermi level at the conduction-band bottom, the formation energies, in the order in which the acceptors would pin it, are −4.34 eV for the Lu vacancy (3−), −6.52 eV for O on Lu (5−), −2.45 eV for interstitial O (2−), −3.48 eV for the Bi vacancy (3−), −1.59 eV for O on Lu (3−), −0.51 eV for O on Bi (3−), 1.01 eV for O on Lu (2−, spin 1/2), 1.59 eV for O on Bi (2−, spin 1/2) and 4.18 eV for O on Bi (−, spin 1). For O on Lu (−), Lu on O (−), Lu on O (3−), Bi on O (−), Bi on O (3−) and Bi on O (2−) there is only a rough estimate from PBEsol, by which each would pin the Fermi level later. Around the Lu vacancy (3−), its 6 nearest O (at first 2.22 Å away) move about 0.3 Å outwards.", "One of the runs for O on Bi (+) gave no usable energy, so a cheaper form may have been missed. A hole or an electron in a wide orbital that is made of a band's own states is taken to move with that band's edge from r²SCAN to HSE06. The formation energies above include that change, which is 1.00 eV for O on Bi (3+).", "The remaining notes are on the crystal's structure and ground state.", "Without spin–orbit coupling, a wide gap in r²SCAN of an oxide of Bi is typically within about 10% of the measured edge of absorption."]}, "run_times": {"this_property": ["Our DFT code, r²SCAN single point (20 atoms, 54 k-points): 15 s on 4 vCPUs (AMD EPYC).", "Our DFT code, HSE06 single point with band energies (20 atoms, 54 k-points, bands at 1 k-point): 2.3 min on 16 vCPUs (AMD EPYC).", "Our DFT code, r²SCAN single point with band energies (20 atoms, 54 k-points, bands at 4 k-points): 6 s on 4 vCPUs (AMD EPYC 9R45).", "Our DFT code, r²SCAN DFPT Γ-point phonons, permittivity and Born charges with their ground state (20 atoms, 54 k-points, further k-points of its own for the field's response): 3.7 min on 4 vCPUs (Intel Xeon 6975P-C).", "pydefect, finite-size charge corrections, 134 runs: 2 to 3 s each on 4 vCPUs (AMD EPYC), summing to 5.8 min.", "Our DFT code, r²SCAN DFPT permittivity and Born charges with their ground state (20 atoms, 54 k-points, further k-points of its own for the field's response): 89 s on 4 vCPUs (Intel Xeon Platinum 8175M).", "Our DFT code, RPA@r²SCAN dielectric matrix at one q-point with its ground state (20 atoms, 4 k-points, 1,409 empty bands, 150 eV screening cutoff): 57 s on 16 vCPUs (Intel Xeon).", "Our DFT code, DD-RSH-CAM single point (20 atoms, 54 k-points): 86 s on 16 vCPUs (AMD EPYC).", "Our DFT code, DD-RSH-CAM's screened stand-in single point with band energies (20 atoms, 54 k-points, bands at 1 k-point): 2.6 min on 16 vCPUs (AMD EPYC).", "Its runs, timed or not, include those on the perfect crystal, and any on an element, but not those behind its hull of competing phases."]}}